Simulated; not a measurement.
{"subject": "Segregation of P to the coincidence interface of Ru(0001) with TiN(001)", "series": ["Guests at the coincidence interface of Ru(0001) with TiN(001), in which the guest changes", "P at the interfaces of Ru (hcp), in which the other material or the faces that meet changes"], "method": "Plane-wave PAW r²SCAN, at a cutoff of 510 eV, with no spin–orbit coupling, zero-point energy or entropy. The periodic cell has 184 sites and one guest for every 1.01 nm² of the interface, 9.8 Å from its images. Its size is fixed, and its second interface, whose atoms are held, is 12.9 Å away across the Ru. The learned potential PET-MAD proposed forms at the interface from 112 starts. r²SCAN relaxed 9 of those forms, mostly the likeliest to be lowest. The perfect crystal, in a cell of 96 sites, was searched likewise. The starts had the guest both on sites and in holes, and an atom that it replaces goes to the perfect crystal. A guest beside a vacancy wasn't tried, and a large one may lie lower there. Nor was it tried on the sites of the TiN or inside that, where it may lie lower. Relaxations ran to 0.015 eV/Å, looser than the program's default, on 4 k-points with a Gaussian smearing of 0.25 eV. Each energy is a single point on 26 k-points, at a smearing of 0.15 eV, with a search for lower electronic states, extrapolated to no smearing. In those the program solves a few k-points and interpolates to the rest, which isn't its default, and the search's trials take a coarser mesh. The other cells' meshes are about as dense. The other methods are such single points on r²SCAN's lowest structures, scaled to their own volume of Ru: PBEsol (480 eV, lengths × 0.9954) and RPBE (480 eV, lengths × 1.0116). Neighbours are an element's atoms up to 1.25 times as far as its nearest. A segregation energy is a form's energy less that of the guest's lowest form in the perfect crystal, so a negative one means that the interface binds it. Whether the guest would dissolve or precipitate isn't tested.", "known_errors": "In our tests on 6 cases at interfaces, twice the area moved the lowest segregation energy by 0.04 eV on average (8% of the mean size, and at most 0.11 eV), and the change in the work of separation by 0.07 eV on average (8% of the mean size, and at most 0.18 eV). Harder searches on other potentials found a form over 0.05 eV lower, in the bulk or at the interface, in none of 20 random cases, and on the faces in 4 of 20. None of those tests had a compound wire or SiO2. ", "lab_check": "Too few measurements could be compared to pass or fail our segregation energies at interfaces. Against the only one, a loosely measured enthalpy at Al's interface with Al₂O₃, r²SCAN bound the guest too weakly, by 57% of the measured size.", "clean_interface": {"method": "r²SCAN", "surface_cells_of_wire_and_partner": [16, 11], "angle_between_their_shortest_lattice_vectors_deg": 4.3, "wire_strain_percent": 0, "partner_principal_strains_percent": [3.1, -0.2], "wire_thickness_A": 12.9, "partner_thickness_A": 8.6, "wire_atoms_in_a_full_layer": 16, "wire_atoms_added_at_the_interface": 0, "wires_outer_layers": [{"atoms": 16, "spacing_from_the_partners_first_layer_A": 2.24}], "pairs_across_the_interface": {"Ru-N": {"shortest_A": 2.16, "within_2.6_A": {"pairs_per_nm2": 9.9, "mean_A": 2.26}}, "Ru-Ti": {"shortest_A": 2.44, "within_3.67_A": {"pairs_per_nm2": 48.4, "mean_A": 3.01}}}, "work_of_separation_J_m2": 2.11, "work_of_parting_one_layer_within_the_wire_J_m2": 4.99, "found_by": "learned potentials' searches over translations and the number of the wire's atoms, with the lowest forms relaxed in r²SCAN. The orientation and termination were chosen, and the interface was kept sharp."}, "in_the_perfect_crystal": [{"form": "in place of Ru", "r²SCAN": {"site_without_the_guest": {"neighbours": "12 Ru at a mean 2.67 Å", "Voronoi_volume_A3": 13.5}, "guest_to_neighbours_A": {"Ru": [2.63, 2.63, 2.63, 2.63, 2.63, 2.64, 2.71, 2.71, 2.72, 2.72, 2.72, 2.72]}, "guest_Voronoi_volume_A3": 13.5, "largest_move_of_the_host_A": 0.02, "guest_Bader_charge_e": -0.37}}], "at_the_interface": [{"form": "in place of Ru, 1.4 Å from the plane", "such_places_per_nm2": 0.99, "r²SCAN": {"site_without_the_guest": {"neighbours": "1 Ti at a mean 2.44 Å, 9 Ru at a mean 2.61 Å and 4 N at a mean 3.31 Å", "Voronoi_volume_A3": 13.2}, "guest_to_neighbours_A": {"Ru": [2.35, 2.37, 2.37, 2.47, 2.6, 2.68, 2.76, 2.77, 2.8], "Ti": [2.58]}, "guest_Voronoi_volume_A3": 12.8, "largest_move_of_the_host_A": 0.19, "guest_Bader_charge_e": -0.51, "segregation_energy_eV": -2.04}}, {"form": "in place of Ru, 1.4 Å from the plane", "such_places_per_nm2": 0.99, "r²SCAN": {"site_without_the_guest": {"neighbours": "1 Ti at a mean 2.45 Å, 9 Ru at a mean 2.61 Å and 4 N at a mean 3.31 Å", "Voronoi_volume_A3": 13.2}, "guest_to_neighbours_A": {"Ru": [2.35, 2.36, 2.38, 2.56, 2.68, 2.69, 2.72, 2.75, 2.79], "Ti": [2.56]}, "guest_Voronoi_volume_A3": 12.9, "largest_move_of_the_host_A": 0.09, "guest_Bader_charge_e": -0.53, "segregation_energy_eV": -1.96}}, {"form": "in place of Ru, 1.3 Å from the plane", "such_places_per_nm2": 0.99, "r²SCAN": {"site_without_the_guest": {"neighbours": "9 Ru at a mean 2.63 Å, 1 Ti at a mean 2.51 Å and 3 N at a mean 3.18 Å", "Voronoi_volume_A3": 13.4}, "guest_to_neighbours_A": {"Ru": [2.32, 2.37, 2.42, 2.46, 2.61, 2.65, 2.69, 2.75], "Ti": [2.64], "N": [3.19, 3.39, 3.49, 3.71]}, "guest_Voronoi_volume_A3": 12.9, "largest_move_of_the_host_A": 0.37, "guest_Bader_charge_e": -0.46, "segregation_energy_eV": -1.9}}, {"form": "in place of Ru, 1.3 Å from the plane", "such_places_per_nm2": 0.99, "r²SCAN": {"site_without_the_guest": {"neighbours": "1 Ti at a mean 2.52 Å, 9 Ru at a mean 2.63 Å and 3 N at a mean 3.14 Å", "Voronoi_volume_A3": 13.4}, "guest_off_that_site_A": 0.33, "guest_to_neighbours_A": {"Ru": [2.32, 2.36, 2.42, 2.45, 2.5, 2.65, 2.73, 2.84, 2.86], "Ti": [2.63], "N": [3.17, 3.35, 3.54, 3.74]}, "guest_Voronoi_volume_A3": 12.8, "largest_move_of_the_host_A": 0.47, "guest_Bader_charge_e": -0.44, "segregation_energy_eV": -1.8}}, {"form": "in place of Ru, 1.1 Å from the plane", "such_places_per_nm2": 0.99, "r²SCAN": {"site_without_the_guest": {"neighbours": "9 Ru at a mean 2.69 Å, 2 N at a mean 2.80 Å and 2 Ti at a mean 2.72 Å", "Voronoi_volume_A3": 13.6}, "guest_off_that_site_A": 0.45, "guest_to_neighbours_A": {"Ru": [2.27, 2.38, 2.38, 2.4, 2.47, 2.77, 2.78], "Ti": [2.83, 3.08], "N": [3.07, 3.13]}, "guest_Voronoi_volume_A3": 13.2, "largest_move_of_the_host_A": 0.53, "guest_Bader_charge_e": -0.33, "segregation_energy_eV": -1.75}}, {"form": "in place of Ru, 1.1 Å from the plane", "such_places_per_nm2": 0.99, "r²SCAN": {"site_without_the_guest": {"neighbours": "9 Ru at a mean 2.69 Å, 2 N at a mean 2.80 Å and 2 Ti at a mean 2.73 Å", "Voronoi_volume_A3": 13.6}, "guest_off_that_site_A": 0.44, "guest_to_neighbours_A": {"Ru": [2.27, 2.38, 2.39, 2.42, 2.42, 2.77, 2.77], "Ti": [2.9, 3.0], "N": [3.05, 3.15]}, "guest_Voronoi_volume_A3": 13.1, "largest_move_of_the_host_A": 0.46, "guest_Bader_charge_e": -0.33, "segregation_energy_eV": -1.75}}, {"form": "in place of Ru, 3.4 Å from the plane (the tightest site)", "such_places_per_nm2": 0.99, "r²SCAN": {"site_without_the_guest": {"neighbours": "12 Ru at a mean 2.65 Å", "Voronoi_volume_A3": 13.1}, "guest_to_neighbours_A": {"Ru": [2.37, 2.49, 2.49, 2.51, 2.52, 2.54, 2.56, 2.76, 2.78, 2.94, 2.95]}, "guest_Voronoi_volume_A3": 12.8, "largest_move_of_the_host_A": 0.19, "guest_Bader_charge_e": -0.29, "segregation_energy_eV": -0.91}}, {"form": "in place of Ru, 3.2 Å from the plane (the roomiest site)", "such_places_per_nm2": 0.99, "r²SCAN": {"site_without_the_guest": {"neighbours": "12 Ru at a mean 2.69 Å", "Voronoi_volume_A3": 13.9}, "guest_off_that_site_A": 0.44, "guest_to_neighbours_A": {"Ru": [2.25, 2.37, 2.38, 2.42, 2.46, 2.61, 2.74, 2.8]}, "guest_Voronoi_volume_A3": 12.9, "largest_move_of_the_host_A": 0.84, "guest_Bader_charge_e": -0.18, "segregation_energy_eV": -0.48}}], "lowest_form": {"segregation_energy_eV": {"r²SCAN": -2.04, "PBEsol": -2.02, "RPBE": -1.92}, "agreement": "The methods agree on the sign. In r²SCAN, PBEsol and RPBE the interface binds the guest. They span 0.12 eV, or 6% of the largest."}, "cohesion": {"method": "The cell is parted between its two materials by 13 Å of vacuum, with a dipole correction, and relaxed. The change in the work of separation is the guest's energy on the faces less that in its lowest form at the interface (Rice and Wang's measure), so a positive one strengthens it and a negative one embrittles it. This is ideal brittle parting, with no plasticity, and it matters only as far as the guest gathers there. r²SCAN relaxed 4 of the potential's forms on the faces. The two materials stay joined at the cell's second interface.", "lab_check": "This sort missed its lab check, of the sign of a guest's effect on adhesion. With the guest in the lowest form that counted on either face, r²SCAN (in some cases r²SCAN+rVV10) had the right sign in 12 of 13 cases where it lowers a measured adhesion, and in 6 of 11 where it raises one (3 of 11 before we found values on oxides' faces unsound, and stopped counting them). With the guest kept on the wire's face those were 9 of 13 and 9 of 11. Most of the measurements are loose, and a bare face can be far more reactive than a real one.", "with_the_guest_on_the_face_of_the_wire": {"form": "added, 1.6 Å beyond the outermost plane of the face of Ru", "r²SCAN": {"guest_to_neighbours_A": {"Ru": [2.28, 2.29, 2.29]}, "largest_move_of_the_host_A": 0.15, "guest_Bader_charge_e": -0.19, "change_in_work_function_eV": 0.08, "segregation_energy_eV": -2.7}, "change_in_work_of_separation_eV_per_guest": {"r²SCAN": -0.65, "PBEsol": -0.42, "RPBE": -0.61}, "at_this_coverage": {"r²SCAN": {"J_m2": -0.1, "percent_of_the_clean_work": -4.9}}, "agreement": "The methods agree on the sign. In r²SCAN, PBEsol and RPBE it lowers the work of separation of the interface. They span 0.23 eV, or 35% of the largest."}, "with_the_guest_on_the_face_of_the_other_material": {"form": "added, 1.6 Å beyond the outermost plane of the face of TiN", "r²SCAN": {"guest_to_neighbours_A": {"N": [1.73]}, "largest_move_of_the_host_A": 0.17, "guest_Bader_charge_e": -0.08, "change_in_work_function_eV": 0.6, "segregation_energy_eV": -0.5}, "change_in_work_of_separation_eV_per_guest": {"r²SCAN": 1.54, "PBEsol": 1.81, "RPBE": 1.53}, "at_this_coverage": {"r²SCAN": {"J_m2": 0.24, "percent_of_the_clean_work": 11.5}}, "agreement": "The methods agree on the sign. In r²SCAN, PBEsol and RPBE it raises the work of this parting, which isn't the easiest. They span 0.28 eV, or 15% of the largest."}}, "structure": {"about": "The lowest form at the interface, relaxed in r²SCAN, in Å, from the guest outwards. The interface is normal to z.", "cell": [[-2.704, 9.368, 0.0], [-10.817, 0.0, 0.0], [-0.429, -0.502, 21.452]], "atoms": "P 0.00 0.00 0.00; Ru -1.40 -0.79 -1.71; Ru 1.36 -0.80 -1.76; Ru -0.01 1.57 -1.78; Ru 2.39 -0.06 0.62; Ti -0.20 0.11 2.57; Ru -1.21 -2.22 0.58; Ru 1.21 2.35 0.48; Ru -1.36 2.39 0.26; Ru -2.70 0.10 0.61; Ru 1.38 -2.42 0.20; N 1.96 -0.30 2.70; N -0.57 -2.04 2.67; Ru 2.67 1.55 -1.58; N 0.24 2.25 2.64; N -2.28 0.48 2.70; Ru -2.76 1.58 -1.66; Ru -0.04 -3.13 -1.74; Ru -0.02 -0.01 -3.85; Ti 1.64 -2.48 2.66; Ti 2.33 1.79 2.73; Ti -2.66 -1.63 2.73; Ti -1.95 2.73 2.68; Ru -2.70 -3.08 -1.60; Ru 4.02 -0.78 -1.62; Ru -4.06 -0.75 -1.63; Ru 1.36 3.90 -1.65; Ru -1.37 3.89 -1.79; Ru 2.73 -3.12 -1.77; Ru 4.03 2.14 0.61; Ru -4.00 -2.25 0.44; Ru -1.37 -2.34 -3.80; Ru -2.74 0.02 -3.78; Ru 2.71 0.02 -3.81; Ru 0.08 -4.67 0.41; Ru 1.36 2.35 -3.83; Ru -1.37 2.34 -3.85; Ru 1.34 -2.36 -3.86; Ru 4.02 -2.42 0.61; N -0.17 0.11 4.73; Ru -4.07 2.46 0.63; Ti 4.04 -0.70 2.69; Ti -0.94 -4.12 2.71; Ti 0.63 4.31 2.66; Ti 1.92 -0.34 4.78; Ti -0.53 -1.99 4.77; Ti -4.34 0.91 2.76; Ru -2.67 -4.48 0.60; Ti 0.19 2.22 4.76; Ru 2.68 4.53 0.62; Ti -2.25 0.52 4.79; Ru -5.31 0.00 0.46; N 4.37 1.44 2.71; Ru 2.63 -4.65 0.27; N 3.68 -2.82 2.70; N 1.16 -4.58 2.67; N -2.98 -3.78 2.72; N 2.67 4.02 2.73; N 1.55 -2.44 4.75; N -4.71 -1.17 2.75; N 2.29 1.82 4.80; N -3.99 3.02 2.73; N -2.62 -1.60 4.82; N -1.88 2.66 4.77; Ru 4.05 3.88 -1.54; Ru -5.43 1.56 -1.57; Ru -4.10 3.94 -1.59; Ru 4.03 2.35 -3.75; Ru 4.07 -2.33 -3.78; Ru -4.09 2.35 -3.75; Ru -4.09 -2.34 -3.77; Ru 0.00 4.68 -3.85; Ru -1.36 -0.78 -5.95; Ru 1.35 -0.78 -5.97; Ru 0.00 1.56 -5.99; N 4.02 -0.73 4.81; N -0.90 -4.15 4.80; Ru 5.40 -3.15 -1.60; N 0.57 4.37 4.77; Ru 5.38 0.01 -3.76; N -4.35 0.95 4.83; Ru 2.70 4.69 -3.76; Ru -2.73 4.68 -3.81; Ti 4.38 1.42 4.83; Ti 3.66 -2.86 4.80; Ru -2.72 1.57 -5.92; Ti 1.18 -4.56 4.78; Ru 2.68 1.56 -5.96; Ru -0.01 -3.13 -5.96; Ti 2.66 3.98 4.82; Ti -3.00 -3.75 4.83; Ti -4.72 -1.17 4.84; Ti -0.17 0.14 6.87; Ti -3.98 3.06 4.82; Ti 5.74 -3.24 2.72; N 1.92 -0.32 6.89; Ru -2.72 -3.12 -5.88; N -0.54 -2.01 6.89; Ru -4.08 -0.77 -5.88; Ru 4.02 -0.79 -5.95; N 0.20 2.24 6.88; Ru 1.34 3.90 -5.97; Ru 2.70 -3.13 -5.97; Ru -1.36 3.90 -5.98; N -2.26 0.54 6.91; Ti 1.55 -2.45 6.86; Ti 2.29 1.78 6.90; Ti -6.08 3.52 2.72; Ti -2.63 -1.61 6.94; Ti -1.89 2.70 6.89; Ti 4.01 -0.75 6.92; Ti -0.91 -4.13 6.91; Ru -5.44 4.68 -3.75; Ru -0.02 -0.03 -8.12; Ru 4.02 3.89 -5.91; Ti 0.57 4.33 6.88; Ru -4.07 3.91 -5.89; Ru -5.45 1.57 -5.88; N 5.74 -3.29 4.82; Ti -4.34 0.94 6.93; N 3.64 -2.88 6.90; N 4.38 1.38 6.94; N 1.18 -4.57 6.89; N 2.66 3.94 6.92; Ru -2.70 0.01 -7.99; N -3.00 -3.72 6.96; Ru -1.34 -2.33 -8.02; N -4.71 -1.17 6.96; N -6.07 3.52 4.82; Ru 1.32 -2.37 -8.10; Ru 2.69 0.03 -8.13; Ru -1.35 2.31 -8.15; N -3.98 3.09 6.94; Ru 5.36 -3.14 -5.93; Ru 1.33 2.37 -8.19; N -0.18 0.18 8.99; Ti 1.92 -0.37 8.99; Ti -0.49 -1.98 8.97; Ru -4.07 2.35 -7.96; Ru -4.11 -2.35 -7.94; Ti 0.21 2.24 8.98; Ti -2.21 0.52 9.00; Ru 4.02 2.34 -8.08; Ru 4.04 -2.33 -8.10; Ru -0.02 4.68 -8.16; N 1.55 -2.44 8.95; N 2.27 1.73 8.98; N -2.57 -1.56 9.04; N -1.88 2.74 8.98; Ti 5.74 -3.27 6.95; Ru 5.36 0.00 -7.99; Ru -2.69 4.67 -8.08; Ru 2.69 4.68 -8.12; Ti -6.07 3.53 6.93; N 3.98 -0.80 9.01; N -0.87 -4.10 9.00; N 0.58 4.31 8.99; N -4.32 0.97 9.06; Ti 1.19 -4.52 8.96; Ti 3.60 -2.91 9.00; Ti 4.32 1.45 9.04; Ti 2.61 3.97 9.00; Ti -2.93 -3.78 9.10; Ru 1.29 -0.85 -10.18; Ti -3.91 3.03 9.05; Ti -4.79 -1.12 9.10; Ru -0.04 1.42 -10.32; Ru -1.47 -0.84 -10.32; Ru -2.81 1.52 -10.15; Ru -5.44 4.69 -7.94; Ru -2.75 -3.12 -9.93; Ru -4.07 -0.79 -9.94; Ru 2.68 1.70 -10.36; Ru -0.07 -3.19 -10.36; Ru 2.61 -3.11 -10.18; Ru -1.39 3.80 -10.35; Ru 4.07 -0.70 -10.34; Ru 1.30 4.04 -10.31; N 5.67 -3.33 9.04; N -6.11 3.50 9.06; Ru -5.38 1.56 -10.03; Ru -4.10 3.89 -9.99; Ru 4.18 3.92 -10.21; Ru 5.50 -3.07 -10.30"}, "run_times": ["relaxations with the learned potential PET-MAD, which propose the guest's sites, 3 runs (96 to 184 atoms): 162 to 859 s each on 16 vCPUs (AMD EPYC).", "r²SCAN relaxation, 3 runs (96 to 97 atoms): 80 to 297 s each on 8 vCPUs (AMD EPYC, Intel Xeon).", "r²SCAN single point, with a search for lower electronic states, in the DFT code, 2 runs (96 atoms): 664 to 956 s each on 8 vCPUs (AMD EPYC).", "PBEsol stresses of the perfect crystal, for its lattice, in the DFT code (2 atoms): 13 s on 16 vCPUs (AMD EPYC).", "PBEsol single point, with a search for lower electronic states, in the DFT code, 2 runs (96 atoms): 578 to 718 s each on 8 vCPUs (AMD EPYC).", "RPBE stresses of the perfect crystal, for its lattice, in the DFT code (2 atoms): 13 s on 16 vCPUs (AMD EPYC).", "RPBE single point, with a search for lower electronic states, in the DFT code, 2 runs (96 atoms): 581 to 588 s each on 8 vCPUs (AMD EPYC).", "r²SCAN relaxation, 16 runs (184 to 185 atoms): 285 to 1,282 s each on 16 vCPUs (AMD EPYC, AMD EPYC 9755, Intel Xeon).", "r²SCAN single point, with a search for lower electronic states, in the DFT code (184 atoms): 2,084 s on 16 vCPUs (AMD EPYC).", "r²SCAN single point, with a search for lower electronic states, in the DFT code, 11 runs (184 to 185 atoms): 48 to 82 s each on one H100.", "PBEsol single point, with a search for lower electronic states, in the DFT code, 4 runs (184 to 185 atoms): 30 to 59 s each on one H100.", "PBEsol single point, with a search for lower electronic states, in the DFT code, 2 runs (184 atoms): 29 to 40 s each on one H200.", "RPBE single point, with a search for lower electronic states, in the DFT code, 4 runs (184 to 185 atoms): 34 to 47 s each on one H100.", "RPBE single point, with a search for lower electronic states, in the DFT code, 2 runs (184 atoms): 37 to 39 s each on one H200.", "r²SCAN relaxation (184 atoms): 20 s on one H200.", "r²SCAN relaxation, 5 runs (184 to 185 atoms): 19 to 27 s each on one H100.", "r²SCAN single point, with a search for lower electronic states, in the DFT code (184 atoms): 73 s on one H200."]}